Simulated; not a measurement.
{"formula": "LaCoZn", "space_group": "P-62m", "property": "magnetic ground state among collinear orders", "method": {"name": "r²SCAN", "program": "dft", "known_error": "On metals of V to Ni other than oxides and halides in our tests, it told rightly whether a magnet has a net moment or is an antiferromagnet in 82 of 96, made strong magnets' net moments 14% too large on average, and gave moments to 13 of 22 that have no magnetic order. Its competing phases and elements may have used any of our builds. Put on one zero, their energies agreed within 0.13 meV per atom in nine of ten, but about one magnetic run in fifty ended in another state."}, "notes": ["The moments are spins alone, and a site's is that within a sphere whose radius is about 0.4 of its atom's shortest bond.", "A label such as Co1 counts that element's sites, in the structure's order.", "r²SCAN puts the magnetic metals Cr, Fe and Co too low in energy beside many of their compounds, so one that has been made can seem unstable, most of all where that element is among its competing phases.", "Plain r²SCAN's moments in the antiferromagnetic metals that we tested were about right where the measured ones are large, but 1 to 2 μB too high where those are about 2 μB or less. Plain r²SCAN also gives moments, small or large, to many metals that have no magnetic order."], "caution": "Some of these results are doubtful; see the notes after them.", "structure": {"cell": {"a": 7.348, "c": 3.882}, "sites": [["La", "3f", 0.4206, 0, 0], ["Co", "1a", 0, 0, 0], ["Co", "2d", "1/3", "2/3", 0.5], ["Zn", "3g", 0.7731, 0, 0.5]], "relaxed_in": "r²SCAN", "starting_structure": "a calculated one from the Alexandria database"}, "values": {"magnetic_order": "antiferromagnetic", "kind_of_order_is_decided_in_this_method": true, "net_moment_μB_per_formula_unit": 0.0, "site_moments_μB": {"La": [0.07, -0.07, 0.03, -0.03], "Co1": [1.55, -1.55], "Co2": [1.34, -1.34]}, "list_of_orders": [{"order": "the ground state's order (spins opposed in none of the Co1–Co1 pairs at 3.88 Å, 2/3 of the Co2–Co2 pairs at 4.24 Å and 2/3 of the Co1–Co2 pairs at 4.67 Å)", "energy_meV_per_magnetic_atom": -52}, {"order": "spins opposed in none of the Co1–Co1 pairs at 3.88 Å, 2/3 of the Co2–Co2 pairs at 4.24 Å and 1/3 of the Co1–Co2 pairs at 4.67 Å", "energy_meV_per_magnetic_atom": -41}, {"order": "spins opposed in none of the Co1–Co1 pairs at 3.88 Å, all of the Co2–Co2 pairs at 4.24 Å and half of the Co1–Co2 pairs at 4.67 Å", "energy_meV_per_magnetic_atom": -29}, {"order": "parallel spins (1.1 μB on Co)", "energy_meV_per_magnetic_atom": 0}, {"order": "spins opposed in all of the Co1–Co1 pairs at 3.88 Å, all of the Co2–Co2 pairs at 4.24 Å and half of the Co1–Co2 pairs at 4.67 Å (0.8 to 1.5 μB on Co)", "energy_meV_per_magnetic_atom": 11.4}]}, "ground_state": {"method": "r²SCAN", "program": "dft", "energy_above_hull_meV_per_atom": 166}, "notes_on_the_results": {"notes": ["By their coarse meshes of k-points, the list's energies can be several meV off.", "Another structure of this formula, one from OQMD in space group C2/m, lies 93 meV per atom below the crystal.", "Spins are parallel out to 3.88 Å, and opposed in 2/3 of the Co2–Co2 pairs at 4.24 Å and in 2/3 of the Co1–Co2 pairs at 4.67 Å. The spins form alternating (110) layers, 3.7 Å apart.", "This is the lowest state found from 17 collinear starts. The list's distances and energies, per Co, are from rougher runs with fewer k-points, on one structure close to the final one. With the two compared states relaxed and with the full k-points, this state lies 27 meV per Co below the state that parallel spins led to. Some spins of a parallel start turned over by themselves, so there is no relaxed parallel state to compare with. The list leaves out further states, from −21 up.", "In its magnetic order, a distortion strains the crystal by up to 1.9% and shifts atoms by up to 0.05 Å, which is averaged out in the structure that is given."]}}